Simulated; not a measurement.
{"formula": "CaLaFeO4", "space_group": "C222_1", "property": "refractive index and optical absorption", "method": {"name": "r²SCAN+U by independent particles, moved to HSE06's gap, without excitons, local fields, phonons or spin–orbit coupling", "program": "dft", "known_error": "We have no test on magnets, and in our tests on 54 other crystals with direct gaps over 1.2 eV, it missed the refractive index measured below the gap by 3% on average."}, "notes": ["In a magnet one shift for all transitions is crude, and those within an ion's own shell, which colour many such crystals, are missing. r²SCAN+U misplaces the f levels of La, so the transitions from or to them are unreliable.", "The onsets share the error of HSE06's gap. In our tests on 44 magnetic insulators of 3d metals, HSE06 missed the measured gap, mostly an edge of absorption, by 0.7 eV on average, and was usually too wide.", "Coordinates of k are in the reciprocal axes of the conventional cell.", "The remaining notes are on the crystal's structure and ground state.", "In our tests on oxides, the gap in r²SCAN with a U missed measured ones by 0.5 eV on average, and was about as often too wide as too narrow.", "r²SCAN+U can choose the wrong magnetic order, or give one to a crystal that really has none."], "values": {"refractive_index_at_long_wavelengths": 2.1, "electronic_permittivity": 4.4, "refractive_index_at_589_nm": 2.16, "refractive_index_at_589_nm_by_polarisation": {"along a": 2.17, "along b": 2.16, "along c": 2.16}, "birefringence_at_long_wavelengths": 0.01, "birefringence_at_589_nm": 0.006, "abbe_number": 23, "onset_of_direct_absorption_at_1_per_μm_eV": 3.76, "onset_above_band_gap_eV": 0.23, "onset_of_direct_absorption_at_10_per_μm_eV": 4.63, "direct_absorption_at_589_nm_per_μm": 0, "efficiency_of_an_ideal_solar_cell_0.5_μm_thick_by_direct_absorption_percent": 0.5}, "structure": {"cell": {"a": 5.417, "b": 12.479, "c": 5.417}, "sites": [["Ca", "4b", 0, 0.1033, 0.25], ["La", "4b", 0, 0.3913, 0.25], ["Fe", "4b", 0, 0.7544, 0.25], ["O", "4b", 0, 0.5784, 0.25], ["O", "4b", 0, 0.9196, 0.25], ["O", "8c", 0.2149, 0.2438, 0.4641]], "relaxed_in": "r²SCAN+U (U = 2.5 eV on Fe)", "starting_structure": "a calculated one from the Materials Project"}, "ground_state": {"method": "r²SCAN+U", "program": "dft", "energy_above_hull_meV_per_atom": 66, "magnetic_order": "antiferromagnetic"}, "notes_on_the_results": {"notes": ["Every transition is moved up by 0.98 eV, which makes the least direct gap 3.53 eV, as in HSE06. That is also its band gap.", "The transition across r²SCAN+U's least direct gap, at the zone-boundary point k = (0, 0, 0.5), is weak: its Kane energy 2|p|²/m is 0.03 eV, as a mean over polarisations (0.00 along a, 0.08 along b and 0.00 along c). The first transition at that point whose mean Kane energy is 1 eV or more lies 1.56 eV higher.", "The polarisations' onsets lie close together: their spread, from where one reaches 1 per μm to where all do, is 0.01 eV.", "Up to 11 eV, the mean ε₂, smoothed by 0.1 eV, has peaks of 4.9 at 5.5 eV, 4.3 at 6.9 eV and 5.5 at 9.2 eV."]}, "run_times": {"this_property": ["HSE06 single point with band energies (14 atoms, 36 k-points, bands at 3 k-points, spin-polarised): 37 s on 16 vCPUs (AMD EPYC).", "r²SCAN+U single point with independent-particle optics (14 atoms, 200 k-points, 100-point k-mesh for the optics, 146 bands, k·p interpolation between the k-points, spin-polarised): 90 s on 16 vCPUs (AMD EPYC).", "r²SCAN+U single point with independent-particle optics (14 atoms, 200 k-points, 1 k-point for the optics, 66 empty bands, spin-polarised): 52 s on 16 vCPUs (AMD EPYC).", "Together these used 48 vCPU-minutes."]}}